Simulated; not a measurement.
{"property": "capture of carriers at a defect's level", "host": "Hf₀.₅Zr₀.₅O₂ in hafnia's polar orthorhombic form, with Hf and Zr in alternate (001) planes", "formula": "HfZrO4", "space_group": "Pc", "defect": "Sc on a site of Hf next to Si on a site of Hf", "symbol": "Sc_Hf–Si_Hf", "level": "(0/-1)", "method": "Every value is calculated by DFT, and not measured, in our plane-wave PAW DFT code. Each is under its method's name: the screened hybrid HSE06; DD-r²SCAN, which is r²SCAN with a share of 1/ε∞ = 0.205 of unscreened exact exchange; the middle-range hybrid HISS; or plain r²SCAN, whose gap is too narrow. The cell has 144 sites, on r²SCAN's lattice, with one mean-value k-point and smooth cutoffs centred on 510 eV (HSE06 and HISS) and 540 eV (DD-r²SCAN and r²SCAN). Each charge's start came from a search of many sites, shapes and spins in r²SCAN and HSE06, on an earlier build. HSE06 relaxed those starts. To find two states that a downhill path joins, one charge's structure is then given the other charge and relaxed. Each method relaxed both states at those spins, and followed each along the line through the minima, with closed shells kept unpolarised. Lower electronic states were searched for at both minima's structures, and not at the other points. The points take a looser SCF tolerance than the default, which moved a test's energy by under 0.2 meV. Where the carrier leaves its orbital on the defect, the difference of the two curves is extended as a straight line. Levels have Kumagai and Oba's correction (Phys. Rev. B 89, 195205), and count from that method's own band edges. The ions beyond the cell are added, as a second vibration that a point charge displaces, to the relaxation energies, Huang–Rhys factors, light, barriers and cross-sections. Cross-sections follow Alkauskas, Yan and Van de Walle (Phys. Rev. B 90, 075202), on each method's anharmonic curves. All take HSE06's electron–phonon coupling with the bands within 26 meV of the edge, uncorrected for the cell's charge, and a point charge's Sommerfeld factor at HSE06's harmonic mean mass. That analysis is by our own code. There is no spin–orbit coupling, dispersion term, vibrational entropy or narrowing of the gap by vibrations.", "lab_check": {"result": "This kind missed most of the marks that were set before it was compared with measurements. Only its levels passed. The figures are HSE06's, mostly for Si, Ge and GaN, and no gate oxide or silicon nitride was checked.", "levels": "Passed in HSE06 and DD-r²SCAN, and missed in the other two. 55 of 57 were found, and missed by 0.13 eV on average (10% of the gap), and by up to 0.67. DD-r²SCAN's missed by 0.13, HISS's by 0.18 and r²SCAN's by 0.28. Differences within a host missed by 0.14 eV, which is 90% of their mean size, though those over 0.2 eV had the right sign in 93% of pairs. The only three in oxides (Ga₂O₃ and ZnO) were all about 0.4 eV too shallow (34 to 71% of their depth). HSE06's gaps of GaN and AlN are 8% too narrow, and the other hybrids' 5 to 16% too wide. Oxides' gaps may be further off.", "relaxation_energies": "Missed. 20 were too large by 0.17 eV on average (53% of the measured mean), as an offset and not a factor, and the other hybrids' were larger still. In GaN about 0.07 eV of that comes from how the measured ones are defined. Changes within a host were good to 28%, and those over 0.1 eV had the right sign in 96% of pairs. Ten phonon energies were 37% too low, largely as they leave out the ions beyond the cell.", "light": "Missed. All 16 energies were too low, by 0.45 eV on average (17%; DD-r²SCAN's missed by 12% and HISS's by 11%) and by up to 1.3 in ZnO, though changes over 0.2 eV within a host all had the right sign. Ten widths in GaN were within 11% on average, but their order was unreliable.", "cross_sections": "Missed badly. 30 of 44 got a value. The 16 that release under three times their relaxation energy were off by a median factor of 10, and by up to 10⁵. The other 14 were off by a median factor of about 6,000, and by up to 10¹⁰ or more, nearly all too low, as were all 7 at attractive centres.", "barriers": "Missed. The cross-sections' own had a value for only 11, which missed by 0.02 eV on average, or as much as their size. Of the 16 classical barriers on the curves, 8 were under 0.1 eV, and the rest were 0.12 to 2.3 eV. So a high barrier or a small cross-section here doesn't show that the real capture is slow."}, "known_error": "A random sample, of 69 levels of 25 defects, was repeated in HSE06 in a cell about twice as large, at one k-point. In gaps over 2 eV the levels moved by 0.3% of the gap on average, the relaxation energies by 1.5% of their mean and the barriers by 5% of theirs. In narrower gaps those were 1.3%, 7% and 27%, the last mostly in a few cases. Cross-sections typically moved under twofold, but at worst by over 10⁵ (in Ge). By the later, fuller set of those repeats, about one in nine distances between the minima, and one in seven Huang–Rhys factors, moved by 10% or more. Searching 26 crossings in all coordinates changed their barriers by about 20% of their mean, and lowered 5 by over 0.1 eV. In a small cell, VASP's HSE06 repeated 172 sums of the two relaxation energies to 0.3% of their mean in the wider gaps, and to 0.5% in the narrower. In one more it ended in another electronic state, and was 55% higher. A barrier that rests on an extended curve is rough. Searching 61 defects again, with three times the random moves, found a lower state at 7 of their 183 stable charges (4%).", "definitions": "Q is the mass-weighted distance along the straight line from the higher charge's minimum (x = 0) to the lower's (x = 1). A charge's relaxation energy is its energy at the other's structure above its own minimum. Its phonon energy is from the cell's curvature along Q about that minimum, and its Huang–Rhys factor counts the phonons in its relaxation. A barrier on the curves is the least classical energy at which the two states meet, with the carrier at its band's edge. Tunnelling or a crossing off the line can make a real activation energy far lower, and a repulsive centre's field adds to it. Marcus's is (released − λ)²/4λ, for the mean relaxation energy λ, where the two are within twofold. A capture is inverted if it releases more than the final charge's relaxation energy. Light's energies are vertical ones, between the level and that band's edge. They're given where they lie in the gap and both charges keep the carrier on the defect, and don't show that it glows. A width is at half height, for a Gaussian. It takes one vibration along the line for all those in the cell, and so is narrower than they would give wherever soft and stiff ones both take part. A cross-section is for direct capture by many phonons alone, into one final structure, and is the coefficient over √(3kT/m), with the density-of-states mass. It leaves out capture through excited or hydrogen-like states, other vibrations, Auger capture and light, so a real one can be far larger. The carrier is taken to be in its band, though many oxides trap holes by themselves. A host's atom between the sites, with an empty site beside it, has sometimes just swung aside by about 1 Å, with its bonds whole. A small v is a vacancy.", "notes_with_values_in_HSE06_unless_they_name_another_method": ["In this host HSE06 traps a hole with no defect, about 0.35 eV from its band's edge. So a defect binds one only by as much as its level is deeper than that.", "Some of these results are doubtful; see the notes after them."], "band_gap_eV": {"HSE06": 5.62, "DD-r²SCAN": 6.33, "HISS": 6.49, "r²SCAN": 4.47}, "level_above_valence_band_eV": {"HSE06": 0.91, "DD-r²SCAN": 1.33, "HISS": 1.46, "r²SCAN": 0.28}, "distance_between_the_minima_u½Å": {"HSE06": 2.55, "DD-r²SCAN": 2.6, "HISS": 2.68, "r²SCAN": 2.27}, "longest_move_of_an_atom_Å": {"HSE06": 0.14, "DD-r²SCAN": 0.15, "HISS": 0.15, "r²SCAN": 0.15}, "part_of_each_relaxation_energy_from_ions_beyond_the_cell_eV": 0.29, "states": [{"charge": 0, "net_spin_μB": 1, "structure_in_HSE06": "One Si lies 0.70 Å from a 7-fold site of Hf, with 4 O at 1.63 to 1.67 Å. One Sc lies on a 7-fold site of Hf, with 7 O at 2.03 to 2.78 Å. Those two atoms are 3.81 Å apart.", "relaxation_is_a_rough_one_from_an_extended_curve_in": "r²SCAN", "relaxation_energy_eV": {"HSE06": 1.05, "DD-r²SCAN": 1.19, "HISS": 1.38, "r²SCAN": 0.81}, "phonon_energy_meV": {"HSE06": 34, "DD-r²SCAN": 35, "HISS": 36, "r²SCAN": 31}, "Huang_Rhys_factor": {"HSE06": 26.0, "DD-r²SCAN": 30.0, "HISS": 34.0, "r²SCAN": 21.0}}, {"charge": -1, "net_spin_μB": 0, "structure_in_HSE06": "One Si lies 0.66 Å from a 7-fold site of Hf, with 4 O at 1.64 to 1.69 Å. One Sc lies on a 7-fold site of Hf, with 6 O at 2.06 to 2.22 Å. Those two atoms are 3.75 Å apart.", "relaxation_energy_eV": {"HSE06": 1.32, "DD-r²SCAN": 1.39, "HISS": 1.5, "r²SCAN": 1.09}, "phonon_energy_meV": {"HSE06": 38, "DD-r²SCAN": 39, "HISS": 39, "r²SCAN": 37}, "Huang_Rhys_factor": {"HSE06": 31.0, "DD-r²SCAN": 32.0, "HISS": 34.0, "r²SCAN": 26.0}}], "electron_capture": {"reaction": "Sc_Hf–Si_Hf(0) + e⁻ → Sc_Hf–Si_Hf(-1)", "centre": "neutral", "energy_released_eV": {"HSE06": 4.71, "DD-r²SCAN": 5.0, "HISS": 5.03, "r²SCAN": 4.19}, "Marcus's_barrier_eV": {"HSE06": "over 2.5", "DD-r²SCAN": "over 2.5", "HISS": 2.25, "r²SCAN": "over 2.5"}, "emitted_light_eV": {"HSE06": 3.39, "DD-r²SCAN": 3.6, "HISS": 3.53, "r²SCAN": 3.1}, "its_width_at_0_K_eV": {"HSE06": 0.59, "DD-r²SCAN": 0.6, "HISS": 0.61, "r²SCAN": 0.57}, "absorbed_light_that_frees_the_carrier_eV": {"DD-r²SCAN": 6.19, "HISS": 6.41}, "doubts_on_the_cross_section": "In HSE06 the capture releases over three times its relaxation energy, where one vibration gives far too little, and other routes usually take over.", "direct_multiphonon_cross_section_at_300_K_cm²": {"HSE06": "under 1e-24", "DD-r²SCAN": "under 1e-24", "HISS": "under 1e-24", "r²SCAN": "under 1e-24"}, "in_HSE06": {"coupling_eV_per_u½Å": 0.0062, "coupling_taken_at": "Sc_Hf–Si_Hf(0)", "Sommerfeld_factor_at_300_K": 1.0}}, "hole_capture": {"reaction": "Sc_Hf–Si_Hf(-1) + h⁺ → Sc_Hf–Si_Hf(0)", "centre": "attractive", "energy_released_eV": {"HSE06": 0.91, "DD-r²SCAN": 1.33, "HISS": 1.46, "r²SCAN": 0.28}, "barrier_rests_on_an_extended_curve_in": "HSE06, DD-r²SCAN, HISS and r²SCAN", "barrier_on_the_curves_eV": {"HSE06": 0.01, "DD-r²SCAN": 0.01, "HISS": 0.0}, "Marcus's_barrier_eV": {"HSE06": 0.02, "DD-r²SCAN": 0.0, "HISS": 0.0, "r²SCAN": 0.12}, "emitted_light_eV": {"DD-r²SCAN": 0.14, "HISS": 0.09}, "absorbed_light_that_frees_the_carrier_eV": {"HSE06": 2.23, "DD-r²SCAN": 2.73, "HISS": 2.96, "r²SCAN": 1.37}, "doubts_on_the_cross_section": "An attractive centre often captures much faster through its hydrogen-like states.", "direct_multiphonon_cross_section_at_300_K_cm²": {"HSE06": 7.9e-15, "DD-r²SCAN": 1.2e-14, "HISS": 1.2e-14, "r²SCAN": 3e-16}, "its_range_among_the_hybrids_in_decades": 0.2, "in_HSE06": {"coupling_eV_per_u½Å": 0.0079, "coupling_taken_at": "Sc_Hf–Si_Hf(0)", "Sommerfeld_factor_at_300_K": 9.0, "coefficient_at_300_K_cm³_per_s": 5.8e-08, "cross_section_cm²": {"150 K": 1.7e-14, "450 K": 4.8e-15}, "its_activation_energy_near_300_K_eV": -0.03}}, "agreement_between_methods": {"the_level_lies": {"in the gap's lower half": "HSE06, DD-r²SCAN, HISS and r²SCAN"}, "the_lower_barrier_on_the_curves_is": {"the hole's": "HSE06, DD-r²SCAN, HISS and r²SCAN"}, "the_electron's_capture_is": {"inverted": "HSE06, DD-r²SCAN, HISS and r²SCAN"}, "the_hole's_capture_is": {"not inverted": "HSE06 and r²SCAN", "inverted": "DD-r²SCAN and HISS"}, "range_of_λ_among_the_hybrids_as_percent_of_its_mean": 19}, "atoms_in_HSE06": {"orbital_that_takes_the_carrier": "By Löwdin's projections at x = 0.5 and one k-point, which can make like atoms differ, it has 61% on O8 (mostly p), 10% on O7 (mostly p) and 7% on O4 (mostly p), and 2% on the half of the atoms that is furthest from the defect.", "bonds_and_near_distances_that_change_most_Å_from_0_to_-1": ["Zr1–O8 2.217 → 2.038", "Zr2–O3 2.327 → 2.190", "Zr3–O8 2.254 → 2.153", "Zr3–O12 2.155 → 2.253", "O6–Sc1 2.067 → 2.162", "O4–Sc1 2.778 → 2.864"], "columns": "atom | place at x = 0, in Å from the defect's middle | move to x = 1, in Å | moments at x = 0 and 1, in μB | Bader charges likewise", "nearest_atoms": ["Si1 | -1.18 -1.49 -0.11 | -0.02 0.03 0.02 | 0.00 0.00 | 3.28 3.27", "Sc1 | 1.18 1.49 0.11 | -0.07 -0.03 0.11 | 0.00 0.00 | 2.17 2.17", "O1 | -2.37 -2.47 -0.66 | -0.01 0.01 -0.01 | 0.00 0.00 | -1.57 -1.56", "O2 | 0.21 -2.16 -0.72 | -0.01 0.03 0.04 | 0.00 0.00 | -1.53 -1.53", "O3 | -1.00 -1.79 1.51 | -0.06 -0.12 0.01 | 0.03 0.00 | -1.55 -1.56", "O4 | -0.87 -0.06 -0.92 | -0.06 -0.04 -0.12 | 0.06 0.00 | -1.52 -1.54", "O5 | 0.11 3.01 -0.70 | -0.01 -0.01 0.00 | 0.00 0.00 | -1.38 -1.39", "O6 | 2.82 2.47 -0.70 | -0.02 -0.01 0.01 | 0.00 0.00 | -1.37 -1.38", "O7 | 1.57 2.39 1.95 | 0.08 0.08 0.01 | 0.09 0.00 | -1.32 -1.36", "O8 | -0.23 0.62 1.45 | -0.01 -0.13 0.00 | 0.74 0.00 | -0.86 -1.34", "O9 | 2.05 0.04 -1.18 | -0.03 0.00 0.02 | 0.00 0.00 | -1.40 -1.40", "O10 | 2.35 0.03 1.38 | 0.02 0.03 0.01 | 0.00 0.00 | -1.38 -1.38", "Zr1 | 0.79 -0.95 2.63 | -0.05 0.07 -0.04 | 0.00 0.00 | 2.75 2.72", "Zr2 | -1.91 -3.62 2.62 | 0.01 0.01 -0.01 | 0.00 0.00 | 2.75 2.75", "O11 | 4.19 3.07 1.86 | 0.03 0.00 -0.01 | 0.01 0.00 | -1.37 -1.37", "Zr3 | -2.00 1.41 2.61 | 0.10 -0.07 -0.07 | 0.00 0.00 | 2.73 2.73"]}, "curves_in_HSE06": {"columns": "x | Q in u½Å | the cell's energy in eV above its own minimum, of Sc_Hf–Si_Hf(0) | of Sc_Hf–Si_Hf(-1). Brackets mark a point that the curve leaves out, as one charge's electrons are changing their state there or before it, and a dash one that wasn't obtained.", "points": ["-1.70 | -4.33 | 2.600 | 6.831", "-1.25 | -3.18 | 1.400 | 4.855", "-0.82 | -2.08 | 0.601 | 3.257", "-0.40 | -1.02 | 0.144 | 1.982", "0.00 | 0.00 | 0.000 | 1.038", "0.25 | 0.64 | 0.055 | 0.594", "0.50 | 1.27 | 0.215 | 0.269", "0.75 | 1.91 | 0.469 | 0.068", "1.00 | 2.55 | (0.768) | 0.000", "1.36 | 3.46 | (0.996) | 0.149", "1.72 | 4.37 | – | 0.612", "2.07 | 5.28 | – | 1.414", "2.43 | 6.19 | – | 2.617"]}, "host_crystal": {"primitive_cell_Å": ["0.0000 5.0511 0.0000", "-0.0077 0.0000 5.0781", "5.2654 0.0000 -0.0080"], "supercell_matrix": [[-2, 1, -1], [1, -2, -1], [-1, -2, 1]], "nearest_image_Å": 12.5, "means_over_directions_in_r²SCAN": {"optical_permittivity": 4.88, "static_permittivity": 23.6, "mean_longitudinal_optical_phonon_meV": 83}, "masses_of_one_band_and_valley_in_HSE06": {"electron": {"density_of_states": 1.8, "harmonic_mean": 1.8}, "hole": {"density_of_states": 2.5, "harmonic_mean": 1.7}}}, "notes_on_the_results": {"notes_with_values_in_HSE06_unless_they_name_another_method": ["This Sc_Hf–Si_Hf(0) lies 0.34 eV above the lowest that was found at that charge, and so is metastable. The level between the two charges' lowest states is at 1.25 eV from the valence band's edge.", "The search for starts, in HSE06 or r²SCAN, met a state well under its own lowest Sc_Hf–Si_Hf(0), at this charge or another, in which the host had rearranged further or another defect had formed. That state wasn't taken as a start.", "In HSE06 the carrier changes its orbital on the defect between the minima. The curves keep to one orbital, so barriers beyond that change are less sure."]}, "run_times": ["HSE06 relaxation and search for lower electronic states in our DFT code, 4 runs (144 atoms): 27 to 46 s each on one H100.", "HSE06 in our DFT code: both charges' relaxations, the points of both curves, and the searches for lower electronic states (144 atoms): 201 s on one H100.", "HSE06 relaxation of the perfect supercell, and band edges in the primitive cell, in our DFT code (144 atoms): 24 s on one H200.", "HSE06 electron–phonon couplings with the band edges in our DFT code (144 atoms): 148 s on one H100.", "DD-r²SCAN in our DFT code: both charges' relaxations, the points of both curves, and the searches for lower electronic states (144 atoms): 287 s on one H100.", "DD-r²SCAN relaxation of the perfect supercell, and band edges in the primitive cell, in our DFT code (144 atoms): 24 s on one H200.", "HISS in our DFT code: both charges' relaxations, the points of both curves, and the searches for lower electronic states (144 atoms): 315 s on one H100.", "HISS relaxation of the perfect supercell, and band edges in the primitive cell, in our DFT code (144 atoms): 34 s on one H200.", "r²SCAN in our DFT code: both charges' relaxations, the points of both curves, and the searches for lower electronic states (144 atoms): 787 s on 32 vCPUs (Intel Xeon 6975P-C).", "r²SCAN relaxation of the perfect supercell, and band edges in the primitive cell, in our DFT code (144 atoms): 17 s on 32 vCPUs (AMD EPYC)."]}